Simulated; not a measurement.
{"formula": "SrMoO4", "space_group": "P2_1/c", "property": "phonon spectrum", "method": {"name": "harmonic phonons by finite displacements in r²SCAN", "program": "The DFT code for the forces and phonopy 4.13 for the interpolation, with our own scripts for the force constants and sums", "known_error": "In our tests of r²SCAN on insulators without moments, the highest optical frequency at Γ, without any longitudinal shift, was typically 1.3% from the measured one (91 crystals) and the entropy at 298 K 1.2% (62), with nine in ten within about 6 and 4%, but one soft polar mode was 30% too low."}, "notes": ["The force constants are from frozen waves at 8 distinct wavevectors, on a superlattice that is at least 14 Å across.", "The LO–TO splitting is from Born charges and ε∞ found by perturbation theory with r²SCAN.", "The optical frequencies at Γ are without the shift of the longitudinal modes.", "The sums over the modes are given whether or not the crystal survives to each temperature, and leave out anharmonicity and thermal expansion.", "An instability between the calculated wavevectors could be missed, as could a weak one to a uniform strain.", "The Debye temperature is that of a Debye spectrum with the same mean frequency, and can lie far from the usual one, which rests on the sound waves.", "The dispersion's lines are in the reciprocal axes of the conventional cell, and run from Γ up to the wave that doubles the primitive cell. A point with * is interpolated, which is least sure for the lowest branches, and can make a real mode imaginary. At ζ = 0 the longitudinal modes have their shift for that direction.", "Wavevectors q are in the reciprocal axes of the conventional cell.", "The remaining notes are on the crystal's structure and ground state.", "In a wide-gap oxide of Ti, V, Nb, Ta, Mo or W, the gap in r²SCAN is typically 0 to 15% below the measured edge of absorption, by our tests."], "values": {"has_imaginary_modes": false, "highest_frequency_cm-1": 939, "optical_frequencies_at_gamma_cm-1": [46, 58, 63, 66, 73, 79, 80, 95, 95, 96, 100, 109, 111, 118, 119, 124, 126, 131, 134, 142, 143, 149, 151, 151, 158, 174, 175, 181, 183, 191, 194, 211, 214, 275, 281, 285, 293, 302, 323, 330, 331, 334, 344, 354, 357, 358, 359, 367, 372, 374, 382, 386, 407, 821, 822, 823, 835, 836, 836, 850, 854, 864, 869, 880, 898, 919, 923, 927, 928], "highest_longitudinal_frequency_at_gamma_cm-1": 938, "frequencies_at_zone_boundary_cm-1": {"q = (0, 0, 1/2)": [30, 30, 54, 54, 60, 60, 69, 69, 86, 86, 100, 100, 104, 104, 111, 111, 122, 122, 126, 126, 134, 134, 142, 142, 158, 158, 166, 166, 171, 171, 178, 178, 188, 188, 198, 198, 288, 288, 295, 295, 309, 309, 329, 329, 340, 340, 351, 351, 365, 365, 370, 370, 383, 383, 396, 396, 819, 819, 829, 829, 835, 835, 862, 862, 877, 877, 912, 912, 923, 923, 926, 926], "q = (0, 1/2, 0)": [38, 38, 49, 49, 64, 64, 79, 79, 86, 86, 87, 87, 98, 98, 105, 105, 118, 118, 132, 132, 132, 132, 142, 142, 156, 156, 167, 167, 174, 174, 177, 177, 193, 193, 207, 207, 268, 268, 312, 312, 318, 318, 330, 330, 336, 336, 353, 353, 357, 357, 370, 370, 380, 380, 397, 397, 829, 829, 830, 830, 844, 844, 854, 854, 873, 873, 908, 908, 924, 924, 926, 926], "q = (1/2, 0, 0)": [40, 41, 53, 62, 64, 66, 87, 88, 94, 96, 98, 100, 104, 110, 111, 120, 120, 121, 123, 134, 136, 139, 145, 148, 151, 152, 156, 159, 161, 173, 175, 181, 185, 188, 207, 224, 272, 296, 296, 299, 323, 330, 331, 334, 336, 338, 339, 351, 352, 358, 367, 368, 380, 384, 385, 411, 815, 818, 828, 829, 837, 840, 846, 856, 864, 879, 906, 922, 923, 926, 928, 939], "q = (0, 1/2, 1/2)": [44, 44, 62, 62, 66, 66, 75, 75, 92, 92, 100, 100, 107, 107, 112, 112, 120, 120, 121, 121, 133, 133, 142, 142, 148, 148, 163, 163, 165, 165, 183, 183, 193, 193, 196, 196, 293, 293, 293, 293, 316, 316, 327, 327, 341, 341, 348, 348, 361, 361, 373, 373, 388, 388, 388, 388, 825, 825, 825, 825, 842, 842, 848, 848, 891, 891, 907, 907, 924, 924, 925, 925], "q = (1/2, 0, 1/2)": [45, 45, 48, 48, 70, 70, 82, 82, 94, 94, 99, 99, 102, 102, 111, 111, 125, 125, 129, 129, 137, 137, 145, 145, 148, 148, 152, 152, 177, 177, 180, 180, 194, 194, 214, 214, 275, 275, 300, 300, 310, 310, 330, 330, 337, 337, 347, 347, 360, 360, 364, 364, 384, 384, 402, 402, 822, 822, 827, 827, 844, 844, 853, 853, 876, 876, 912, 912, 926, 926, 928, 928], "q = (1/2, 1/2, 0)": [50, 50, 66, 66, 83, 83, 88, 88, 95, 95, 103, 103, 107, 107, 111, 111, 118, 118, 126, 126, 138, 138, 144, 144, 145, 145, 158, 158, 162, 162, 180, 180, 184, 184, 218, 218, 288, 288, 303, 303, 315, 315, 336, 336, 342, 342, 349, 349, 354, 354, 369, 369, 379, 379, 395, 395, 821, 821, 828, 828, 834, 834, 838, 838, 884, 884, 920, 920, 925, 925, 927, 927], "q = (1/2, 1/2, 1/2)": [62, 62, 64, 64, 81, 81, 82, 82, 86, 86, 98, 98, 101, 101, 116, 116, 124, 124, 128, 128, 137, 137, 142, 142, 152, 152, 155, 155, 166, 166, 180, 180, 202, 202, 203, 203, 275, 275, 300, 300, 323, 323, 330, 330, 340, 340, 344, 344, 358, 358, 361, 361, 388, 388, 400, 400, 825, 825, 832, 832, 837, 837, 860, 860, 860, 860, 918, 918, 924, 924, 929, 929]}, "dispersion_cm-1": {"(ζ, 0, 0)": {"ζ = 0": [0, 0, 0, 46, 58, 63, 67, 73, 79, 80, 95, 95, 96, 100, 109, 118, 119, 120, 126, 126, 131, 142, 143, 146, 151, 151, 158, 174, 175, 175, 181, 191, 194, 196, 214, 215, 275, 283, 285, 293, 302, 323, 330, 331, 334, 344, 354, 357, 359, 359, 372, 374, 382, 383, 386, 407, 822, 823, 832, 835, 836, 839, 850, 854, 869, 880, 898, 918, 923, 927, 928, 938], "ζ = 1/4*": [31, 40, 40, 58, 60, 63, 79, 81, 82, 91, 96, 99, 102, 107, 110, 114, 116, 121, 128, 129, 134, 136, 143, 145, 152, 152, 158, 167, 170, 171, 173, 186, 190, 196, 209, 220, 274, 289, 294, 302, 306, 328, 330, 331, 335, 341, 348, 351, 357, 361, 366, 371, 379, 385, 385, 410, 818, 824, 826, 831, 837, 848, 852, 853, 856, 883, 901, 920, 925, 925, 928, 939], "ζ = 1/2": [40, 41, 53, 62, 64, 66, 87, 88, 94, 96, 98, 100, 104, 110, 111, 120, 120, 121, 123, 134, 136, 139, 145, 148, 151, 152, 156, 159, 161, 173, 175, 181, 185, 188, 207, 224, 272, 296, 296, 299, 323, 330, 331, 334, 336, 338, 339, 351, 352, 358, 367, 368, 380, 384, 385, 411, 815, 818, 828, 829, 837, 840, 846, 856, 864, 879, 906, 922, 923, 926, 928, 939]}, "(0, ζ, 0)": {"ζ = 0": [0, 0, 0, 46, 58, 63, 66, 73, 79, 80, 95, 95, 99, 100, 109, 111, 118, 119, 124, 126, 131, 135, 142, 149, 149, 151, 158, 174, 175, 175, 183, 185, 192, 194, 211, 214, 279, 281, 293, 302, 303, 323, 330, 331, 334, 346, 354, 357, 358, 359, 367, 372, 374, 382, 386, 409, 821, 822, 835, 836, 836, 849, 854, 864, 869, 880, 898, 914, 919, 923, 927, 928], "ζ = 1/4*": [19, 28, 49, 52, 60, 66, 69, 71, 76, 84, 88, 92, 95, 106, 107, 110, 117, 117, 125, 131, 133, 135, 138, 151, 152, 153, 158, 172, 174, 176, 180, 185, 190, 194, 209, 210, 272, 274, 304, 305, 311, 321, 332, 332, 333, 344, 350, 354, 360, 362, 363, 373, 375, 382, 390, 405, 823, 824, 833, 839, 840, 840, 859, 859, 868, 878, 902, 913, 921, 924, 926, 927], "ζ = 1/2": [38, 38, 49, 49, 64, 64, 79, 79, 86, 86, 87, 87, 98, 98, 105, 105, 118, 118, 132, 132, 132, 132, 142, 142, 156, 156, 167, 167, 174, 174, 177, 177, 193, 193, 207, 207, 268, 268, 312, 312, 318, 318, 330, 330, 336, 336, 353, 353, 357, 357, 370, 370, 380, 380, 397, 397, 829, 829, 830, 830, 844, 844, 854, 854, 873, 873, 908, 908, 924, 924, 926, 926]}, "(0, 0, ζ)": {"ζ = 0": [0, 0, 0, 46, 58, 63, 67, 73, 79, 80, 95, 95, 96, 100, 109, 118, 118, 119, 126, 127, 131, 135, 142, 143, 151, 151, 158, 174, 174, 175, 181, 191, 191, 194, 212, 214, 275, 285, 285, 293, 302, 323, 330, 334, 336, 344, 354, 357, 359, 359, 368, 372, 382, 386, 389, 407, 821, 822, 823, 835, 836, 850, 854, 854, 869, 880, 898, 919, 923, 927, 927, 928], "ζ = 1/4*": [20, 24, 44, 51, 53, 58, 66, 79, 82, 82, 88, 95, 100, 109, 116, 118, 119, 120, 122, 127, 128, 137, 138, 145, 152, 162, 163, 165, 169, 175, 182, 184, 185, 195, 202, 208, 281, 287, 289, 296, 300, 326, 328, 332, 339, 341, 344, 351, 365, 366, 370, 371, 384, 384, 389, 403, 820, 822, 824, 831, 833, 848, 858, 861, 863, 890, 897, 919, 923, 923, 927, 927], "ζ = 1/2": [30, 30, 54, 54, 60, 60, 69, 69, 86, 86, 100, 100, 104, 104, 111, 111, 122, 122, 126, 126, 134, 134, 142, 142, 158, 158, 166, 166, 171, 171, 178, 178, 188, 188, 198, 198, 288, 288, 295, 295, 309, 309, 329, 329, 340, 340, 351, 351, 365, 365, 370, 370, 383, 383, 396, 396, 819, 819, 829, 829, 835, 835, 862, 862, 877, 877, 912, 912, 923, 923, 926, 926]}}, "density_of_states": {"bin_width_cm-1": 50, "percent_of_modes": [3, 14, 18, 13, 3, 4, 12, 11, 1, 0, 0, 0, 0, 0, 0, 0, 9, 5, 8]}, "mean_frequency_cm-1": 351, "mean_frequency_by_element_cm-1": {"Sr": 120, "Mo": 293, "O": 423}, "debye_temperature_of_the_mean_frequency_K": 674, "widest_gap_cm-1": 404, "branch_groups": [{"branches": 36, "range_cm-1": [0, 224], "kinetic_energy_percent": {"O": 45, "Sr": 33, "Mo": 22}}, {"branches": 20, "range_cm-1": [268, 411], "kinetic_energy_percent": {"O": 90}}, {"branches": 16, "range_cm-1": [815, 939], "kinetic_energy_percent": {"O": 85, "Mo": 15}}], "zero_point_energy_meV_per_atom": 65.3, "vibrational_free_energy_meV_per_atom": {"50 K": 65, "100 K": 62, "200 K": 48, "298 K": 26, "600 K": -76, "1000 K": -267}, "vibrational_entropy_J_per_K_mol_atoms": {"50 K": 2.8, "100 K": 8.3, "200 K": 17.7, "298 K": 24.8, "600 K": 39.6, "1000 K": 51.6}, "isochoric_heat_capacity_J_per_K_mol_atoms": {"50 K": 5.3, "100 K": 10.8, "200 K": 16.3, "298 K": 19.1, "600 K": 22.8, "1000 K": 24.1}, "isochoric_specific_heat_at_298_K_J_per_g_K": 0.463, "mean_on_site_force_constant_N_per_m": {"Sr": 89, "Mo": 984, "O": 254}, "rms_displacement_along_one_axis_at_298_K_Å": {"Sr": 0.104, "Mo": 0.093, "O": 0.135}, "rms_displacement_along_one_axis_at_0_K_Å": {"Sr": 0.044, "Mo": 0.038, "O": 0.068}, "rms_displacement_by_axis_at_298_K_Å": {"Sr": {"a": 0.112, "b": 0.098, "c": 0.102}, "Mo": {"a": 0.09, "b": 0.091, "c": 0.093}, "O": {"a": 0.137, "b": 0.133, "c": 0.133}}}, "measured": ["Measured on SrMoO4 (scheelite, I41/a): Debye temperature 252 K (from elastic constants).", "Measured on SrMoO4 (I41/a): heat capacity 116.7 J/(mol K) (298.15 K, low-temperature calorimetry).", "Measured on SrMoO4 (I41/a): highest zone-centre phonon 887 cm⁻¹ (powder, Raman).", "Measured on SrMoO4 (I41/a): highest zone-centre phonon 888 cm⁻¹ (spontaneous Raman).", "Measured on SrMoO4 (tetragonal, I41/a): standard entropy 128.9 J/(mol K) (298 K).", "Measured on SrMoO4 (I41/a): standard entropy 30.8 cal/(mol K) (298 K)."], "structure": {"cell": {"a": 7.088, "b": 7.521, "c": 8.726, "beta": 126.66}, "sites": [["Sr", "4e", 0.1727, 0.1522, 0.2731], ["Mo", "4e", 0.3152, 0.6653, 0.1965], ["O", "4e", 0.1239, 0.6498, 0.6116], ["O", "4e", 0.1845, 0.0025, 0.7486], ["O", "4e", 0.3373, 0.6043, 0.0128], ["O", "4e", 0.392, 0.2188, 0.113]], "relaxed_in": "r²SCAN", "starting_structure": "a guess, made by putting other elements into another crystal's structure, and relaxing or resizing it with learned potentials"}, "ground_state": {"method": "r²SCAN", "program": "dft", "energy_above_hull_meV_per_atom": 53, "magnetic_order": "none"}, "notes_on_the_results": {"notes": ["The zone's boundary is listed only where a wave doubles the cell. The softest mode there has 43% of its kinetic energy on Sr, 29% on Mo and 28% on O. O moves furthest.", "The remaining notes are on the crystal's structure and ground state.", "The crystal lies 53 meV per atom above another structure of this formula, one from the Materials Project in space group I4_1/a."]}, "run_times": {"this_property": ["r²SCAN single point, 37 runs (24 atoms, 32 k-points): 23 to 48 s each on 4 vCPUs, summing to 24 min.", "r²SCAN single point, 126 runs (48 atoms, 16 k-points): 18 to 35 s each on 16 vCPUs, summing to 51 min.", "r²SCAN DFPT permittivity and Born charges with their ground state (24 atoms, 30 k-points, further k-points of its own for the field's response): 19 s on 16 vCPUs (AMD EPYC).", "phonopy, phonon spectrum and thermal properties from given force constants (24 atoms): 15 s on 4 vCPUs (Intel Xeon).", "phonopy, phonon density of states from given force constants (24 atoms): 5 s on 4 vCPUs (Intel Xeon).", "phonopy, phonon dispersion from given force constants (24 atoms): 2 s on 4 vCPUs (Intel Xeon).", "Together these used 15 vCPU-hours."]}}